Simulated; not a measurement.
{"defect": "a vacancy of O", "place": "0.3 Å into the amorphous SiO₂ from interface 1, relaxed Si₀.₅Ge₀.₅(001) under SiO₂", "stack": "SiO₂ on relaxed Si₀.₅Ge₀.₅(001)", "series": ["the O vacancy in a stack of SiO₂ on relaxed Si₀.₅Ge₀.₅(001), by its depth at interface 1, relaxed Si₀.₅Ge₀.₅(001) under SiO₂"], "model": "The clean cell has 212 atoms and is 11.1 × 11.1 Å in the plane. It repeats 18 Å of Si₀.₅Ge₀.₅ and 12 Å of amorphous SiO₂, with no vacuum. In the plane the Si₀.₅Ge₀.₅ has r²SCAN's lattice constant (a = 5.550 Å). The alloy is ordered, but its atoms that bond to the film's anions are all Si, and those that bear H are Ge. Its band edges are those of a 16-atom cell, which in r²SCAN lay within 0.06 eV (about 10% of the gap) of the mean of six random 64-atom ones. The film is one small, fully bonded network of about 2.2 g/cm³, which stands in for the glass. The channel's atoms with one, two and three bonds to O number 5, 2 and 1 at interface 1, and 4, 3 and 2 at interface 2. The cell is one of 48 networks that were annealed by switching bonds under a model of springs, with four H atoms on chosen sorts of site. The learned potential PET-MAD relaxed the lowest, and r²SCAN chose among eight for a low energy, a clean gap, a small field in the channel and a usual density. The cell was aged until 47 anneals and pushes with PET-MAD proposed nothing that r²SCAN put 0.01 eV lower. r²SCAN then relaxed its atoms and its period. A real interface has many local structures, and this is only one.", "method": "Plane-wave PAW DFT in our DFT code, with waves that fade out about a cutoff of 510 eV and end at 561, the one k-point (¼, ¼, ¼) and 0.01 eV of Gaussian smearing. The meta-GGA r²SCAN and the screened hybrid HSE06 each relaxed all the atoms, at a fixed lattice. The learned potential PET-MAD, which knows no charge, relaxed 46 starts near this site and proposed 12 forms. Rough neutral single points, and then the relaxed states' orbitals, suggested which charges could be stable with the Fermi level between about -1.6 and 2.5 eV on HSE06's scale below. No charge past ±4 was tried, nor past ±2 in a cell that differs from the clean one only by an O atom or an added H. r²SCAN relaxed the likeliest forms, and some that were built by rule, with the charge +2, +1 or 0. In each charge that it held, it also relaxed any new form among the lowest two that another learned potential found from those forms and 32 or more distortions. That search had two rounds, whose starts and forms are counted together, repeats included. The second had more and other distortions, and handed up to twice as many forms to r²SCAN. HSE06 relaxed the lowest of them and further starts, with the charge 0. Each charge's lowest state was then solved again, in every functional, with a free spin and a search for lower electronic states. A charge counts only if it stays at the defect. Its periodic images are removed by this study's own solution of Komsa and Pasquarello's model, with a Gaussian charge and a fitted dipole between layers of calculated permittivity, lined up at the far atoms. As a check, HSE06 relaxed each state again in a cell of twice the area, without that search. A layer's band edges are calculated apart, in the same functional on a k-mesh, and lined up by the potential at its inner atoms. They are the bulk material's, and lack a thin layer's confinement, though a monolayer's are those of the lone sheet. A crystal's have r²SCAN's shift from spin–orbit coupling, which nothing else has, and a glass's lie in the tails of its bands. No energy has vibrations or temperature.", "known_errors": "Against 10 measured levels of dangling bonds at Si and SiC under SiO₂, HSE06 was 0.58 eV off on average (28% of the gap). That failed our check, as it did no better between like cases than predicting no change. On Si its +1/0 levels were on average 0.31 eV too low (28%), and its 0/−1 levels 0.13 eV too high (12%). On SiC those of a C adatom over a second-layer C, which may not be the measured centre, were 2.01 eV too high (62%). Against 46 measured levels of main-group defects in bulk crystals, placed in the middle of such stacks' channels, HSE06 gave a value for 43, and was 0.13 eV off on average (7% of the gap). That missed our marks, but beat predicting no change between like cases. Against 24 measured levels of transition metals placed likewise, HSE06 was 0.18 eV off on average (13% of the gap). That passed our check. Against 9 measured levels in insulators, which are less surely assigned, HSE06 gave a value for 7, and was 0.54 eV off on average (8% of the insulator's calculated gap), mostly too low. That missed our marks, but beat predicting no change between like cases. Against 36 measured valence offsets at insulators, HSE06 was 0.73 eV off on average (36% of their size), mostly too low. That missed our marks, but beat predicting no change between like cases. HSE06's isotropic hyperfine couplings were a median of 22% from 9 measured ones. That missed our marks, but beat predicting no change between like cases. This stack's HSE06 barrier for electrons from Si₀.₅Ge₀.₅ into amorphous SiO₂, as a mean over its interfaces, is 0.82 eV (27%) under one laboratory's measurement. A 4×4 k-mesh moved r²SCAN's formation energies of seven defects by up to 0.03 eV (about 1%) in a stack on Si that is 12 Å wide, and a Si vacancy's by 0.18 eV (about 5%) in one of 11 Å. The search for forms had one round unless the method says two, and it can miss a lower one, above all in a glass. After one round, a harder search put some charge over 0.1 eV lower in r²SCAN in 18 of 70 random defects, by 0.55 eV on average (19% of those formation energies) and up to 1.3. After two, a third round did so in 8 of 50 others, by 0.47 eV on average (23% of those formation energies) and up to 1.0. A state with fewer than two unpaired electrons had our DFT code's light search for lower electronic states, and its standard one lowered none of 180 such states. In 139 defects, VASP's r²SCAN levels on the same structures differed by 0.02 eV on average (0.8% of the first layer's HSE06 gap).", "notes": ["Other charges were tried only in r²SCAN, which gave none that HSE06 took up. This cell can't show a shallow level.", "The defect may have further levels in its own layer's wider gap, since a charge whose orbital lies in the bands of Si₀.₅Ge₀.₅ can't be kept on it here."], "conventions": "Edges, levels and orbitals count from each functional's own valence edge of Si₀.₅Ge₀.₅, where that layer comes nearest to the defect. A formation energy has the Fermi level there, and exchanges atoms with O₂ molecules. Atoms keep their numbers in the clean stack. The near atoms' places count from the defect's centre, with z across the layers. Each is at its periodic image nearest that, so a bond may cross the cell's edge. An IAO charge is an atom's charge in our DFT code's intrinsic atomic orbitals.", "the_site_in_the_clean_stack_in_HSE06": {"atoms": [{"atom": "O154", "bonds_angstrom": ["Si 1.615", "Si 1.651"], "bond_angles_degrees": [137.3], "iao_charge": -0.9}], "distances_between_its_neighbours_angstrom": [3.04]}, "band_edges_eV": {"HSE06": {"Si₀.₅Ge₀.₅": {"valence": 0.0, "conduction": 0.93}, "amorphous SiO₂": {"valence": -4.28, "conduction": 3.2}}, "HISS": {"Si₀.₅Ge₀.₅": {"valence": 0.0, "conduction": 1.18}, "amorphous SiO₂": {"valence": -4.83, "conduction": 3.71}}, "TASK": {"Si₀.₅Ge₀.₅": {"valence": 0.0, "conduction": 0.9}, "amorphous SiO₂": {"valence": -4.03, "conduction": 4.47}}, "r²SCAN": {"Si₀.₅Ge₀.₅": {"valence": 0.0, "conduction": 0.6}, "amorphous SiO₂": {"valence": -3.65, "conduction": 2.71}}, "G₀W₀ from HSE06, in the bulk crystal, on HSE06's scale, with no like correction to the defect's levels": {"known_error": "G₀W₀'s edges aren't shown to be better than the hybrids'. It has no vertex terms or vibrations, its gap of Si is 1.41 eV, or 26% over the 1.12 measured at room temperature, and a start from r²SCAN made seven crystals' gaps 6 to 15% narrower.", "Si₀.₅Ge₀.₅": {"valence": -0.55, "conduction": 0.62}}}, "lowest held charges as the Fermi level rises through the gap of Si₀.₅Ge₀.₅": {"HSE06": ["0"], "HISS": ["0"], "TASK": ["0"], "r²SCAN": ["0"]}, "charge_states": [{"charge": "0", "formation_energy_eV": {"HSE06": 4.59, "HISS": 4.98, "r²SCAN": 4.73}, "in_HSE06": {"net_spin_moment_mu_B": 0, "atoms": [{"atom": "Si141", "bonds_angstrom": {"O151": 1.627, "O212": 1.627, "O178": 1.65, "Si104": 2.417}, "bond_angles_degrees": [100.6, 104.3, 109.0, 109.7, 112.6, 119.3], "iao_charge": 1.49, "iao_charge_in_the_clean_stack": 1.83}, {"atom": "Si104", "bonds_angstrom": {"Si96": 2.378, "Ge89": 2.392, "Si141": 2.417, "Si99": 2.44}, "bond_angles_degrees": [100.2, 103.4, 103.9, 109.0, 109.2, 129.9], "iao_charge": -0.11, "iao_charge_in_the_clean_stack": 0.56}], "distances_across_the_defect_angstrom": {"Si141–Si104": 2.42}, "new_bonds_angstrom": {"Si104–Si141": 2.42}, "largest_move_of_a_host_atom_angstrom": {"within 5 Å": 0.46, "beyond": 0.25}, "included_correction_for_periodic_images_eV": 0.0, "near_atoms_angstrom": {"Si141": [-0.73, 0.99, 0.42], "Si104": [0.28, -0.26, -1.38], "O151": [-1.96, 0.18, 1.13], "O178": [0.23, 1.64, 1.59], "O212": [-1.47, 2.17, -0.41], "Si99": [2.04, -1.95, -1.32], "O182": [2.32, -2.11, 0.31], "Si96": [-1.43, -1.3, -2.67], "Ge89": [1.36, 1.41, -2.71], "O209": [0.03, -3.23, 1.12], "O196": [0.15, -0.06, 3.48], "Si123": [-3.17, -0.87, 1.26], "Si127": [0.66, 1.43, 3.15], "O195": [3.11, 2.07, 0.14], "Si113": [1.62, -3.13, 1.35], "O201": [-3.53, -1.53, -0.17], "Si103": [-2.86, -2.56, -1.26]}}, "change of HSE06's formation energy in a cell of twice the area, eV": 0.0, "higher_forms_without_the_electronic_search": {"r²SCAN": [{"eV_higher": 3.34, "net_spin_moment_mu_B": 0, "new_bonds_angstrom": {"Si141–O179": 1.89}}]}}], "to_add_to_HSE06's_formation_energies_eV": {"with O from amorphous SiO₂ that is in equilibrium with the element Si": -4.29}, "charges_tried_and_not_held": {"r²SCAN": {"+2": "a hole lay in the stack's own filled states, wholly or in part"}}, "agreement_of_the_functionals": {"formation_energies_of_one_sign": "1 of 1"}, "run_times": ["r²SCAN relaxation in our DFT code (212 atoms): 49 s on 16 vCPUs (AMD EPYC).", "search of the defect's forms with the learned potential PET-MAD, 2 runs (211 atoms): 233 to 309 s each on 16 vCPUs (AMD EPYC).", "r²SCAN single point with a search for lower states in our DFT code (212 atoms): 142 s on 16 vCPUs (AMD EPYC).", "r²SCAN rough single points on the proposed forms in our DFT code, 2 runs (211 atoms): 62 to 120 s each on 16 vCPUs (AMD EPYC 9755, Intel Xeon 6975P-C).", "r²SCAN relaxation in our DFT code, 11 runs (211 atoms): 11 to 17 s each on one H100.", "relaxations with a learned potential, and not DFT, 4 runs (211 atoms): 4 to 11 s each on one shared H100.", "r²SCAN single point with a search for lower states in our DFT code, 3 runs (211 atoms): 11 to 30 s each on one H100.", "HSE06 relaxation in our DFT code (212 atoms): 384 s on 16 vCPUs (AMD EPYC).", "HSE06 single point with a search for lower states in our DFT code, 2 runs (211 to 212 atoms): 34 to 36 s each on one H100.", "HSE06 relaxation in our DFT code, 2 runs (211 to 423 atoms): 14 to 35 s each on one H100.", "HISS single point with a search for lower states in our DFT code (211 atoms): 49 s on one H100.", "HISS single point with a search for lower states in our DFT code (212 atoms): 56 s on one H200.", "TASK single point with a search for lower states in our DFT code (211 atoms): 12 s on one H100.", "TASK single point with a search for lower states in our DFT code (212 atoms): 108 s on 16 vCPUs (AMD EPYC).", "HSE06 relaxation in our DFT code (424 atoms): 531 s on 60 vCPUs (AMD EPYC)."]}